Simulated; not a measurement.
{"formula": "La2YFeBi", "space_group": "P4/mmm", "property": "Bader charges", "method": {"name": "r²SCAN+rVV10, with Bader's analysis of the density", "program": "our DFT code", "known_error": "In our tests on over 100 crystals, our DFT code's and VASP's mean charges of an element differed by 0.01 e in the median, and by about 0.3 e at most, in perchlorates, where our DFT code's match a calculation with all the electrons."}, "notes": ["A Bader charge is not an oxidation state: in a salt it's usually smaller, and in an alloy it also counts how the atoms share the space.", "Our own script averages the atoms' charges, and gives any maximum of the density on a bond between two like atoms of a non-metal or metalloid to those atoms.", "Electrons between the atoms, as in an electride, count as an atom's unless the density has a maximum there.", "The values leave out spin–orbit coupling.", "The remaining notes are on the crystal's structure and ground state.", "r²SCAN puts the magnetic metals Cr, Fe and Co too low in energy beside many of their compounds, so one that has been made can seem unstable, most of all where that element is among its competing phases."], "values": {"mean_charges_e": {"La": 0.85, "Y": 1.5, "Fe": -1.44, "Bi": -1.76}, "mean_basin_volumes_Å3": {"La": 25.4, "Y": 18.7, "Fe": 20.5, "Bi": 48.3}}, "structure": {"cell": {"a": 5.001, "c": 5.532}, "sites": [["La", "2e", 0, 0.5, 0.5], ["Y", "1a", 0, 0, 0], ["Fe", "1b", 0, 0, 0.5], ["Bi", "1c", 0.5, 0.5, 0]], "relaxed_in": "r²SCAN+rVV10", "starting_structure": "a calculated one from the Alexandria database"}, "ground_state": {"method": "r²SCAN+rVV10", "program": "our DFT code", "energy_above_hull_meV_per_atom": 189, "magnetic_order": "none"}, "run_times": {"this_property": ["Our DFT code, r²SCAN+rVV10 single point with Bader charges (5 atoms, 588 k-points): 27 s on 4 vCPUs (Intel Xeon)."]}}